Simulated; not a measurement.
{"formula": "CoSbS", "space_group": "Pbca", "property": "point defect", "of": {"defect": "S vacancy"}, "method": {"name": "r²SCAN supercell at one k-point, searched from several starting structures in PBEsol, corrected for its size, and set against HSE06's band edges", "program": "VASP 6.6.1, with our DFT code for the band edges and the permittivity, and pydefect 0.10.1 for the correction", "known_error": "Seven anion vacancies' levels were 0.6 eV from measured ones on average; formation energies were 0.5 eV off for Schottky and Frenkel pairs, nearly all in halides, and a like calculation of neutral oxygen vacancies was 0.8 eV off."}, "notes": ["Charges from +2 to −4 were calculated, in a supercell of 96 atoms whose images lie 11.8 Å apart. There, at one mean-value k-point, away from Γ, VASP relaxed 19 defect structures with PBEsol, and then, with r²SCAN, the best at each charge that the defect held. A relaxation stops, often at its first step in the second functional, once it is predicted to gain under 4 meV more in the first or 8 meV in the second, and that gain is counted. One that runs out of steps may have up to 50 meV left. The size correction (after Kumagai and Oba) uses a static permittivity of 25 to 29 by axis."], "caution": "Some of these results are doubtful; see the notes after them.", "values": {"host_band_gap_eV": 1.0, "stable_charges": [0, -1], "further_charges_may_be_stable": true, "transition_levels": [{"charges": "0/-1", "above_valence_band_eV": 0.6, "below_conduction_band_eV": 0.4}], "formation_energy_with_fermi_level_at_valence_band_top_eV": {"0": 2.5, "-1": 3.1, "-3": 5.39}, "formation_energy_with_fermi_level_in_mid_gap_eV": 2.5, "growth_for_these_energies": {"favours_the_defect": "most", "chemical_potentials_from_elements_at_0_K_eV": {"S": -0.52}, "in_equilibrium_with": ["the phases into which the crystal would decompose, in its place", "elemental Sb", "solid Co₃S₄ from the Materials Project", "solid CoSb₃ from the Materials Project"]}, "unpaired_electrons": {"0": 0, "-1": 1}, "capture_of_a_carrier": {"charge_before": -1, "captures": "hole", "zero_phonon_line_eV": 0.6, "relaxation_energy_eV": 0.05, "mean_phonon_energy_meV": null, "huang_rhys_factor": null, "classical_barrier_to_nonradiative_capture_eV": null, "emission_peak_if_radiative_eV": 0.55, "emission_width_at_300_K_eV": 0.12}}, "structure": {"cell": {"a": 5.845, "b": 5.924, "c": 11.669}, "sites": [["Co", "8c", 0.0152, 0.1801, 0.1401], ["Sb", "8c", 0.1297, 0.1916, 0.9305], ["S", "8c", 0.1254, 0.5563, 0.1859]], "relaxed_in": "r²SCAN", "starting_structure": "a calculated one from the Materials Project"}, "ground_state": {"method": "r²SCAN", "program": "our DFT code", "energy_above_hull_meV_per_atom": 50, "magnetic_order": "none"}, "notes_on_the_results": {"notes": ["Aligned by the mean electrostatic potential, HSE06's valence-band top lies 0.30 eV below r²SCAN's, and its conduction-band bottom 0.22 eV above r²SCAN's, whose gap is 0.48 eV with the supercell's settings. These values leave out spin–orbit coupling, which hardly changes the ground state's gap. Unless it is said below, a deep level stays put while those edges move, so its depth changes by that edge's shift.", "At a charge of 0, its 3 nearest Co (at first 2.29 to 2.38 Å away) move about 0.1 Å outwards, and its nearest Sb (at first 2.51 Å away) moves about 0.45 Å inwards. At a charge of −1, with one unpaired electron and 55% of the atoms' spin on two Co, its 3 nearest Co (at first 2.29 to 2.38 Å away) move about 0.1 Å outwards, and its nearest Sb (at first 2.51 Å away) moves about 0.45 Å inwards.", "These energies put the crystal 43 meV per atom above its competing phases of other formulas, so it is taken as level with them, which narrows the chemical potentials' range or fixes them.", "At a charge of −1 the defect can capture a hole from the valence-band top, which frees 0.60 eV. The atoms then move, by 1.1 amu^½ Å in mass-weighted distance, and give 0.05 eV to phonons, so the emission peaks at 0.55 eV. They relax too little within the cell for the phonons' energy to be told from noise, but by a classical estimate the band is 0.12 eV wide at half its height at 300 K. As it came, that energy is 23 meV, for a Huang–Rhys factor of 2.1, which is only for information. The two states' parabolas cross 1.5 eV up, which is the classical barrier to capture without light. Any error in HSE06's gap passes into these energies. With so little relaxation the barrier can't be told from noise either. In our tests in GaN, this method's emission peaks were 0.15 to 0.9 eV too low.", "These further numbers aren't settled. A state at a charge of −2 isn't counted, since a carrier is too loosely held for this method to be trusted on its energy. If it is counted, then by r²SCAN's own states, at 0, −1, −2, −3 and −4, (−1/−2) lies 0.03 eV below the conduction-band bottom. A carrier in a wide orbital is counted from its band edge there, and moves with it from r²SCAN to HSE06. The energy of so spread an electron depends on the cell. At its one k-point, the perfect crystal's lowest empty level lies 0.16 eV above the conduction-band bottom.", "With the Fermi level at the valence-band top, the formation energy is 7.33 eV at a charge of −4. By these runs that charge is never stable, and in a larger cell the defect may not keep it.", "At a charge of −3, where it isn't stable, the last carriers may be the band's own, which only so small a cell holds near the defect. HSE06 may make the gap of a non-magnetic compound of Co far too wide, as it does pyrite's by over 1 eV, so levels may lie nearer one edge or both than is given. The edges' error also passes into the formation energies of charged states, and of those with a shallow or localised carrier.", "The remaining notes are on the crystal's structure and ground state.", "The crystal lies 50 meV per atom above another structure of this formula, a measured one (COD 9004094) in space group Pbca too but with its atoms arranged differently.", "In r²SCAN, a gap as narrow as this crystal's is often half the real one, or less."]}, "run_times": {"this_property": ["Our DFT code, r²SCAN single point (24 atoms, 24 k-points): 30 s on 4 vCPUs (Intel Xeon).", "Our DFT code, HSE06 single point with band energies (24 atoms, 75 k-points, bands at 8 k-points): 9.8 min on 32 vCPUs (Intel Xeon).", "Our DFT code, HSE06 single point (24 atoms, 75 k-points): 4.2 min on 32 vCPUs (Intel Xeon).", "Our DFT code, r²SCAN single point with band energies (24 atoms, 75 k-points, bands at 4 k-points): 44 s on 4 vCPUs (Intel Xeon).", "Our DFT code, r²SCAN DFPT Γ-point phonons, permittivity and Born charges with their ground state (24 atoms, 100 k-points, further k-points of its own for the field's response): 8.1 min on 16 vCPUs (Intel Xeon).", "pydefect, finite-size charge corrections, 21 runs: 2 to 3 s each on 4 vCPUs, summing to 46 s.", "Its runs, timed or not, include those on the perfect crystal, and any on an element, but not those behind its hull of competing phases."]}}